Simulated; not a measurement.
{"formula": "CaLaZn2Si2", "space_group": "P-3m1", "property": "Bader charges", "method": {"name": "r²SCAN, with Bader's analysis of the density", "program": "our DFT code", "known_error": "In our tests on over 100 crystals, our DFT code's and VASP's mean charges of an element differed by 0.01 e in the median, and by about 0.3 e at most, in perchlorates, where our DFT code's match a calculation with all the electrons."}, "notes": ["A Bader charge is not an oxidation state: in a salt it's usually smaller, and in an alloy it also counts how the atoms share the space.", "Our own script averages the atoms' charges, and gives any maximum of the density on a bond between two like atoms of a non-metal or metalloid to those atoms.", "Electrons between the atoms, as in an electride, count as an atom's unless the density has a maximum there."], "values": {"mean_charges_e": {"Ca": 1.42, "La": 1.47, "Zn": -0.33, "Si": -1.11}, "mean_basin_volumes_Å3": {"Ca": 14.6, "La": 22.9, "Zn": 19.5, "Si": 27.3}}, "structure": {"cell": {"a": 4.197, "c": 8.593}, "sites": [["Ca", "1a", 0, 0, 0], ["La", "1b", 0, 0, 0.5], ["Zn", "2d", "1/3", "2/3", 0.2506], ["Si", "2d", "1/3", "2/3", 0.7517]], "relaxed_in": "r²SCAN", "starting_structure": "a calculated one from the Open Quantum Materials Database"}, "ground_state": {"method": "r²SCAN", "program": "our DFT code", "energy_above_hull_meV_per_atom": 0, "magnetic_order": "none"}, "run_times": {"this_property": ["Our DFT code, r²SCAN single point with Bader charges (6 atoms, 882 k-points): 15 s on 4 vCPUs (AMD EPYC)."]}}